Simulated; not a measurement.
{"formula": "Li2ZnGe", "space_group": "F-43m", "property": "orbital make-up of the electronic states", "method": {"name": "r²SCAN, with Löwdin's projections of the states", "program": "our DFT code", "known_error": "In our tests on 61 crystals, our DFT code and VASP agreed within 0.05 eV on a centre and 1 point on a share nine times in ten, but another choice of orbitals often changes a share by 10 to 60% of itself, and typically moves a centre by 0.1 eV, or by 0.3 for an early metal's d and 0.7 for a metal's p."}, "notes": ["Our DFT code projects the states on free atoms' orbitals, made orthogonal by Löwdin's method, and our own script averages over energy, so counts and shares are approximate.", "A shell's centre is the mean energy of the middle 80% of its filled states, over all its element's atoms, and its marks are the means around their 10% and 90% points. Its count includes its share of the bonds, so a formally empty shell has one too.", "In our tests against measurement (in arXiv:1505.05245 and arXiv:2007.11150), r²SCAN put the d states of Zn and Cd 1.6 to 3.2 eV too high.", "Energies are from the valence-band top, and states are counted down to −17 eV. A shell may have gaps between its marks, so its centre is a mean and needn't be a level. Weight in a distant band can pull a mark far out, and the centre too.", "The shares of the highest filled and the lowest empty state are means over any states that are degenerate with them. Those within 0.3 eV can differ, since a flatter band nearby can outweigh that state.", "The remaining notes are on the crystal's structure and ground state.", "A real form can lie above another if it is made at high pressure or temperature. DFT can also misrank two forms, as r²SCAN puts rutile above anatase, and hcp Co above bcc."], "caution": "Some of these results are doubtful; see the notes after them.", "values": {"filled_shells": {"Zn 3d": {"electrons_per_atom": 10.0, "centre_eV": -8.4, "lower_mark_eV": -8.5, "upper_mark_eV": -8.2}, "Ge 4s": {"electrons_per_atom": 1.6, "centre_eV": -9.43, "lower_mark_eV": -10.8, "upper_mark_eV": -4.7}, "Ge 4p": {"electrons_per_atom": 4.3, "centre_eV": -3.43, "lower_mark_eV": -6.3, "upper_mark_eV": -1.4}}, "shares_within_0.3_eV_of_the_valence_band_top_percent": {"Ge 4p": 88, "Zn 3d": 3, "Ge 4s": 1, "the rest": 8}, "shares_within_0.3_eV_of_the_conduction_band_bottom_percent": {"Ge 4s": 11, "Ge 4p": 3, "Zn 3d": 1, "the rest": 85}, "shares_of_the_highest_filled_state_percent": {"Ge 4p": 93, "Zn 3d": 3, "the rest": 4}, "shares_of_the_lowest_empty_state_percent": {"Ge 4s": 13, "Zn 3d": 1, "the rest": 86}}, "structure": {"cell": {"a": 6.099}, "sites": [["Li", "4a", 0, 0, 0], ["Li", "4c", 0.25, 0.25, 0.25], ["Zn", "4b", 0.5, 0.5, 0.5], ["Ge", "4d", 0.75, 0.75, 0.75]], "relaxed_in": "r²SCAN", "starting_structure": "a measured one from the Crystallography Open Database"}, "ground_state": {"method": "r²SCAN", "program": "our DFT code", "energy_above_hull_meV_per_atom": 25, "magnetic_order": "none"}, "notes_on_the_results": {"notes": ["The rest of the states lies in shells that aren't named, such as most elements' outer s, or in no orbital, as between the atoms. At the conduction-band bottom it is so large that the named shells are a poor description. Most metals' empty p shells aren't projected on, so their neighbours' counts and shares take in part of that weight.", "The remaining notes are on the crystal's structure and ground state.", "The crystal lies 25 meV per atom above another structure of this formula, one from the Materials Project in space group P-3m1.", "In r²SCAN, a gap as narrow as this crystal's is often half the real one, or less."]}, "run_times": {"this_property": ["Our DFT code, r²SCAN single point with density of states (4 atoms, 8×8×8 k-mesh, 16×16×16 k-mesh for the density of states): 9 s on 4 vCPUs (AMD EPYC)."]}}